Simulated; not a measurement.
{"formula": "LaY2Sb", "space_group": "Cmcm", "property": "Bader charges", "method": {"name": "r²SCAN+rVV10, with Bader's analysis of the density", "program": "our DFT code", "known_error": "In our tests on over 100 crystals, our DFT code's and VASP's mean charges of an element differed by 0.01 e in the median, and by about 0.3 e at most, in perchlorates, where our DFT code's match a calculation with all the electrons."}, "notes": ["Sites are numbered by element in the order of the structure's list, and are given only where an element's atoms differ by 0.05 e or more.", "A range is over the atoms of one site, which the magnetic order or its distortion makes unlike.", "A Bader charge is not an oxidation state: in a salt it's usually smaller, and in an alloy it also counts how the atoms share the space.", "Our own script averages the atoms' charges, and gives any maximum of the density on a bond between two like atoms of a non-metal or metalloid to those atoms.", "Electrons between the atoms, as in an electride, count as an atom's unless the density has a maximum there.", "The values leave out spin–orbit coupling.", "The remaining notes are on the crystal's structure and ground state.", "r²SCAN+rVV10 can give a metal moments that are too large, or that the real one lacks, and can choose the wrong order."], "caution": "The crystal's structure or ground state is in some doubt; see the notes after the results.", "values": {"mean_charges_e": {"La": 0.7, "Y": 0.76, "Sb": -2.22}, "charges_of_unlike_sites_e": {"Y": {"from": 0.7, "to": 0.82}}, "mean_basin_volumes_Å3": {"La": 31.8, "Y": 26.3, "Sb": 42.0}}, "structure": {"cell": {"a": 4.213, "b": 12.456, "c": 9.647}, "sites": [["La", "4c", 0, 0.0552, 0.25], ["Y", "8f", 0, 0.3611, 0.0438], ["Sb", "4c", 0, 0.7634, 0.25]], "relaxed_in": "r²SCAN+rVV10", "starting_structure": "a calculated one from the Alexandria database"}, "ground_state": {"method": "r²SCAN+rVV10", "program": "our DFT code", "energy_above_hull_meV_per_atom": 42, "magnetic_order": "ferromagnetic", "kind_of_order_is_decided_in_this_method": false}, "notes_on_the_results": {"notes": ["The remaining notes are on the crystal's structure and ground state.", "The magnetic order is undecided, since the lowest states are too close to rank with confidence.", "In its magnetic order, a distortion shifts atoms by up to 0.01 Å, which is averaged out in the structure that is given."]}, "run_times": {"this_property": ["Our DFT code, r²SCAN+rVV10 single point with Bader charges (8 atoms, 400 k-points, spin-polarised): 1.9 min on 16 vCPUs (Intel Xeon)."]}}